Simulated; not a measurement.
{"formula": "KNbI6", "space_group": "F-43m", "property": "relaxed structure and formation energy", "method": {"name": "r²SCAN+rVV10", "program": "dft"}, "notes": ["The values with spin–orbit coupling rest on a further run, with no atom moved. All the others leave it out.", "The hull is built from a list of measured and predicted phases of these elements, in the same method. Most of those were relaxed by a learned potential and then loosely by DFT, which in a few left the potential's cell as it was.", "In our tests the cohesive energies of 22 transition metals missed by 0.4 eV per atom on average, and a compound carries its elements' errors in proportion.", "The formation energy is relative to bcc K, bcc Nb and solid I₂.", "Our list of phases has no other structure of this formula, so none was compared.", "With spin–orbit coupling a gap in r²SCAN+rVV10 is usually too narrow, so it needn't be nearer the real one than the gap without."], "caution": "Some of these results are doubtful; see the notes after them.", "values": {"formation_energy_eV_per_atom": -0.747, "energy_above_hull_meV_per_atom": 71, "cohesive_energy_eV_per_atom": 2.8, "band_gap_eV": 0.61, "gap_is_direct": false, "least_direct_gap_eV": 0.63, "density_g_per_cm3": 4.17, "volume_Å3_per_atom": 44.43, "magnetic_order": "none", "formation_energy_with_spin_orbit_eV_per_atom": -0.738, "band_gap_with_spin_orbit_eV": 0.5, "least_direct_gap_with_spin_orbit_eV": 0.5, "dimensions_of_bonding": 3, "is_polar": false, "nearest_neighbours_Å": {"Nb–I": 2.76, "K–I": 3.98}, "neighbours": {"K": "12 I at 3.98 Å [KI₁₂ cuboctahedron]", "Nb": "6 I at 2.76 Å [NbI₆ octahedron]", "I": "1 Nb at 2.76 Å and 2 K at 3.98 Å"}, "lowest_mixture_of_other_formulas": [{"formula": "NbI5", "space_group": "P-1", "share_of_atoms": 0.75, "formation_energy_eV_per_atom": -0.526, "structure_is_from": "the Materials Project"}, {"formula": "KI", "space_group": "Fm-3m", "share_of_atoms": 0.25, "formation_energy_eV_per_atom": -1.693, "structure_is_from": "the Materials Project"}], "energy_above_that_mixture_meV_per_atom": 71}, "structure": {"cell": {"a": 11.245}, "sites": [["K", "4a", 0, 0, 0], ["Nb", "4c", 0.25, 0.25, 0.25], ["I", "24g", 0.0044, 0.25, 0.25]], "relaxed_in": "r²SCAN+rVV10", "before_relaxation": {"source": "a calculated one, made by putting other elements into a structure from the Materials Project or the Crystallography Open Database and relaxing it with the learned potential PET-OMat", "space_group": "R3m", "cell": {"a": 8.24, "c": 20.124}, "sites": [["K", "3a", 0, 0, 0], ["Nb", "3a", 0, 0, 0.2341], ["I", "9b", 0.1593, 0.8407, 0.3135], ["I", "9b", 0.174, 0.826, 0.8208]]}}, "notes_on_the_results": {"notes": ["DFT reaches this structure both by itself and after a learned potential has taken the relaxation's first steps. No distortion of lower symmetry was looked for, except any that an order of spins or orbitals brings, so the crystal may be unstable against one.", "With a gap as narrow as this crystal's, r²SCAN+rVV10 can put the wrong valley lowest, as it does in Ge.", "The crystal's relaxation began in space group R3m with 8 atoms in the primitive cell, and ended within 0.03 Å of the higher symmetry of space group F-43m.", "No moments survive from a start with parallel spins.", "The band gap is indirect, from Γ to X. The least direct gap lies at X.", "At its size, the gap in r²SCAN+rVV10 is typically 20 to 40% too narrow, by our tests, and can be under half the real one."], "on_the_method": {"known_error": "On compounds with a large volume per atom in our tests, it missed measured formation enthalpies by 0.06 eV per atom and volumes by 1.7% on average. Its competing phases and elements may have used any of our builds. Put on one zero, their energies agreed within 0.13 meV per atom in nine of ten, but about one magnetic run in fifty ended in another state."}}, "run_times": {"relaxation_and_ground_state": ["The learned potential PET-MAD, first guess at the structure, which DFT may not use (8 atoms): 8 s on 4 vCPUs (AMD EPYC).", "r²SCAN+rVV10 single point, 5 runs (8 atoms): from 14 s (50 k-points) to 29 s (128 k-points) on 4 vCPUs (Intel Xeon), summing to 1.7 min.", "r²SCAN+rVV10 relaxation, 3 runs (8 atoms): from 23 s (3×3×3 k-mesh, 4 steps) to 57 s (4×4×4 k-mesh, 7 steps) on 4 vCPUs (Intel Xeon), summing to 1.8 min.", "r²SCAN+rVV10 relaxation (8 atoms, 5×5×5 k-mesh, 5 steps): 12 s on 16 vCPUs (Intel Xeon).", "r²SCAN+rVV10 single point with band energies (8 atoms, 4×4×4 k-mesh, bands at 61 k-points): 10 s on 16 vCPUs (Intel Xeon).", "r²SCAN+rVV10 single point with band energies (8 atoms, 4×4×4 k-mesh, bands at 21 k-points): 21 s on 4 vCPUs (Intel Xeon).", "r²SCAN+rVV10+SOC single point with band energies, 2 runs (8 atoms, 50 k-points): 19 s (with a search for the band edges over many further k-points) and 25 s (bands at 9 k-points) on 16 vCPUs (Intel Xeon).", "Together these used 34 vCPU-minutes."]}}